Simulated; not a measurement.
{"formula": "Na3TiF6", "space_group": "P2_1/c", "property": "effective masses", "method": {"name": "r²SCAN+U without spin–orbit coupling or phonons, as the bare bands' conductivity masses, averaged over each edge's carriers at 300 K", "program": "The DFT code and BoltzTraP2 26.3.1"}, "notes": ["A carrier's mass is the harmonic mean over directions.", "The distance to the next band is the least at one k-point, among the states within 0.1 eV of the edge.", "A density-of-states mass is that of one band with both spins which would hold as many carriers.", "The moments are held in their order, which a real crystal may have lost at 300 K. Another order, even of nearly the same energy, can halve or double a heavy mass.", "Values are capped at 50 mₑ. A heavier mass is only rough, and the interpolation's noise can make it far too light.", "These masses can depend strongly on the U, and with the same U two codes differed by a quarter in one of our tests. Real carriers in such a crystal may hop as small polarons, which are left out.", "Coordinates of k are in the reciprocal axes of the conventional cell.", "The remaining notes are on the crystal's structure and ground state.", "In our tests on five chlorides and bromides, the gap in r²SCAN with a U was up to 1.5 eV too narrow. We have tested no fluoride, whose gap may be several eV too narrow.", "r²SCAN+U can choose the wrong magnetic order, or give one to a crystal that really has none.", "A U can give moments to a compound with one d electron that really has none, as it does the metal SrVO₃, and VO₂, whose ions really pair."], "caution": "Some of these results are doubtful; see the notes after them.", "structure": {"cell": {"a": 5.527, "b": 5.71, "c": 9.615, "beta": 123.78}, "sites": [["Na", "2a", 0, 0, 0], ["Na", "4e", 0.2265, 0.0605, 0.7417], ["Ti", "2d", 0.5, 0, 0.5], ["F", "4e", 0.1471, 0.1768, 0.443], ["F", "4e", 0.2563, 0.7202, 0.4246], ["F", "4e", 0.3923, 0.0635, 0.2668]], "relaxed_in": "r²SCAN+U (U = 1.4 eV on Ti)", "starting_structure": "a calculated one from the Materials Project"}, "values": {"electron_mass_mₑ": "over 50", "electron_masses_by_direction_mₑ": {"at 14° from the normal to the bc plane": "over 50", "across that direction": "over 50"}, "electron_density_of_states_mass_mₑ": 25, "effective_density_of_conduction_states_at_300_K_per_cm3": 3.1e+21, "conduction_bottom_at": "zone-boundary point k = (0.5, 0, 0)", "distance_to_the_next_conduction_band_of_its_spin_eV": 0.0, "distance_to_the_conduction_bottom_of_the_other_spin_eV": 0.66, "hole_mass_mₑ": "over 50", "hole_masses_by_direction_mₑ": {"at 16° from the normal to the ab plane": "over 50", "along b": "over 50", "at 16° from a": "over 50"}, "hole_density_of_states_mass_mₑ": 16, "effective_density_of_valence_states_at_300_K_per_cm3": 1.6e+21, "valence_top_at": "Γ", "distance_to_the_next_valence_band_of_its_spin_eV": 0.0, "distance_to_the_valence_top_of_the_other_spin_eV": "over 3"}, "ground_state": {"method": "r²SCAN+U", "program": "dft", "energy_above_hull_meV_per_atom": 0, "magnetic_order": "ferromagnetic", "kind_of_order_is_decided_in_this_method": false}, "notes_on_the_results": {"notes": ["Electrons, whose edge lies at the zone-boundary point k = (0.5, 0, 0): 360 mₑ at 14° from the normal to the bc plane and 150 across that direction, with a harmonic mean of 190. Their density-of-states mass, that of one band with both spins which would hold as many carriers as all their valleys do, is 24.9 mₑ. At the edge's own wavevector, the next band of its spin lies 0.05 eV higher. Among the states within 0.1 eV of the edge, that vertical distance falls to zero. The other spin's edge lies about 0.66 eV higher.", "Holes, whose edge lies at Γ: 55 mₑ at 16° from the normal to the ab plane, 98 along b and 110 at 16° from a, with a harmonic mean of 79. Their density-of-states mass, that of one band with both spins which would hold as many carriers as all their valleys do, is 16.1 mₑ. At the edge's own wavevector, the next band of its spin lies 0.07 eV lower. Among the states within 0.1 eV of the edge, that vertical distance falls to zero. The other spin's edge lies about 4.68 eV lower.", "The remaining notes are on the crystal's structure and ground state.", "The magnetic order is undecided, since the lowest states are too close to rank with confidence."], "on_the_method": {"known_error": "We have no test on magnets or on bands as narrow as its electrons' and holes', whose masses depend strongly on the functional and the U, and whose real carriers often hop as small polarons."}}, "run_times": {"this_property": ["r²SCAN+U single point with band energies, 4 runs (20 atoms, 168 k-points, spin-polarised): from 19 s (bands at 67 k-points) to 63 s (bands at 320 k-points) on 16 vCPUs (Intel Xeon), summing to 2.6 min.", "BoltzTraP2, band interpolation and Boltzmann transport (20 atoms, 6 bands, 72 irreducible k-points): 4 s on 4 vCPUs (AMD EPYC).", "Together these used 42 vCPU-minutes."]}}